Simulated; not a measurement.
{"formula": "BaCu(CO3)2", "space_group": "P-1", "property": "magnetic ground state among collinear orders", "method": {"name": "r²SCAN+U (U = 3 eV on Cu)", "program": "dft", "known_error": "It can choose the wrong order, or give one to a crystal that really has none, and on three antiferromagnets of divalent Cu in our tests, r²SCAN with a U made the strongest coupling 1.3 to 1.9 times the measured one. Its competing phases and elements may have used any of our builds. Put on one zero, their energies agreed within 0.13 meV per atom in nine of ten, but about one magnetic run in fifty ended in another state."}, "notes": ["The moments are spins alone, and a site's is that within a sphere whose radius is about 0.4 of its atom's shortest bond.", "A label such as O2 counts that element's sites, in the structure's order.", "In our tests on ten oxides and oxychlorides of divalent Cu, the gap in r²SCAN with a U missed measured ones by 0.4 eV on average, and was from 1.0 too narrow to 0.4 too wide.", "With a U, an order of the d orbitals can distort a crystal far more than it really does."], "caution": "Some of these results are doubtful; see the notes after them.", "structure": {"cell": {"a": 4.726, "b": 5.168, "c": 6.311, "alpha": 71.04, "beta": 69.44, "gamma": 66.12}, "sites": [["Ba", "1a", 0, 0, 0], ["Cu", "1h", 0.5, 0.5, 0.5], ["C", "2i", 0.1793, 0.3177, 0.2784], ["O", "2i", 0.1101, 0.608, 0.7439], ["O", "2i", 0.2548, 0.5183, 0.3034], ["O", "2i", 0.3744, 0.0687, 0.2575]], "relaxed_in": "r²SCAN+U (U = 3 eV on Cu)", "starting_structure": "a calculated one from the Alexandria database"}, "values": {"magnetic_order": "antiferromagnetic", "kind_of_order_is_decided_in_this_method": true, "net_moment_μB_per_formula_unit": 0.0, "site_moments_μB": {"Cu": [0.72, -0.72], "O2": [0.04, -0.04], "O1": [0.03, -0.03]}, "list_of_orders": [{"order": "the ground state's order (spins opposed in all of the Cu–Cu pairs at 4.73 Å, all at 5.17 Å and none at 6.31 Å)", "energy_meV_per_magnetic_atom": -2.0}, {"order": "spins opposed in all of the Cu–Cu pairs at 4.73 Å, all at 5.17 Å and all at 6.31 Å", "energy_meV_per_magnetic_atom": -2.0}, {"order": "spins opposed in all of the Cu–Cu pairs at 4.73 Å, none at 5.17 Å and none at 6.31 Å", "energy_meV_per_magnetic_atom": -1.7}, {"order": "spins opposed in all of the Cu–Cu pairs at 4.73 Å, none at 5.17 Å and all at 6.31 Å", "energy_meV_per_magnetic_atom": -1.7}, {"order": "parallel spins", "energy_meV_per_magnetic_atom": 0}]}, "ground_state": {"method": "r²SCAN+U", "program": "dft", "energy_above_hull_meV_per_atom": 23}, "notes_on_the_results": {"notes": ["By their coarse meshes of k-points, the list's energies can be several meV off.", "The crystal's relaxation began in space group R-3 with 10 atoms in the primitive cell, and didn't keep that symmetry.", "Spins are opposed in all of the Cu–Cu pairs at 4.73 Å and in all at 5.17 Å. The spins form alternating (110) layers, 3.8 Å apart.", "This is the lowest state found from 13 collinear starts. The list's distances and energies, per Cu, are from rougher runs with fewer k-points, on the structure relaxed from parallel spins. With the full k-points, and relaxed only where that promised a gain, this state lies 2.0 meV per Cu below parallel spins. Relaxing this order promised next to no gain, so its structure is the one to which the parallel start relaxed. The list leaves out further states, from −0.1 up.", "The electrons with a U may settle in several states, and this is the lowest that a search found in this cell. The orbitals with a U have less symmetry than the starting structure, and the atoms were free to follow. A run that starts from free atoms' orbitals, with high parallel spins, ends instead in a metal. That lies 39 meV per atom above the lowest state that a search of the orbitals finds, with both on a starting guess that a learned potential had relaxed and DFT hadn't."]}}